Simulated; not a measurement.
{"formula": "Cs3HSe2O8", "space_group": "C2/m", "property": "Seebeck coefficient against doping and temperature", "of": {"carriers": "holes"}, "method": {"name": "Boltzmann equation at a constant relaxation time, on r²SCAN's bands with spin–orbit coupling", "program": "The DFT code and BoltzTraP2 26.3.1", "known_error": "In our only tests with gaps over 1 eV in r²SCAN, on three oxides and TiCoSb, whose gaps reach 2.2 eV, it fell short of all 14 measured coefficients, typically by a third."}, "notes": ["BoltzTraP2 interpolated the bands from 147 k-points that symmetry leaves distinct, and misses further points near the edges by about 1 meV.", "Each mass is that of one parabolic band with as many holes and the same conductivity or Seebeck coefficient.", "The values without an axis are for grains of all orientations side by side. In so low a symmetry the axes are the conductivity's principal ones, which are found anew at each doping and temperature.", "While one sign of carrier conducts, the coefficient depends on how the relaxation time changes with energy, and not on its length. The second set of values has scattering in proportion to the density of states, which in doped crystals missed measurements by more, nearly always falling short, and sometimes had the wrong sign.", "Doping only moves the Fermi level in the static crystal's bands, which is crude at 10²¹ per cm³. Phonon drag and polarons are left out, and whether the crystal can be so doped or so heated isn't calculated.", "The remaining notes are on the crystal's structure and ground state.", "The gap in r²SCAN is typically 20 to 30% too narrow, by our tests."], "caution": "Some of these results are doubtful; see the notes after them.", "values": {"net_doping_per_cm3": [1e+18, 1e+19, 1e+20, 1e+21], "seebeck_coefficient_microvolt_per_K": {"300 K": [783, 584, 386, 190], "600 K": [845, 646, 448, 250], "900 K": [878, 680, 482, 283]}, "seebeck_coefficient_with_scattering_by_density_of_states_microvolt_per_K": {"300 K": [743, 545, 347, 153], "600 K": [831, 633, 434, 239], "900 K": [890, 692, 494, 299]}, "seebeck_coefficient_by_axis_microvolt_per_K": {"best conducting": {"300 K": [773, 574, 376, 178], "600 K": [833, 635, 436, 238], "900 K": [871, 673, 475, 276]}, "second": {"300 K": [771, 573, 375, 181], "600 K": [844, 645, 447, 250], "900 K": [875, 677, 478, 280]}, "third": {"300 K": [862, 664, 465, 262], "600 K": [883, 685, 486, 286], "900 K": [900, 702, 503, 304]}}, "conductivity_over_relaxation_time_1e18_per_ohm_m_s": {"300 K": [0.0023, 0.023, 0.23, 2.1], "600 K": [0.0013, 0.013, 0.12, 1.2], "900 K": [0.00085, 0.0085, 0.085, 0.81]}, "conductivity_over_relaxation_time_by_axis_1e18_per_ohm_m_s": {"best conducting": {"300 K": [0.0046, 0.046, 0.45, 4.0], "600 K": [0.0022, 0.022, 0.22, 2.0], "900 K": [0.0014, 0.014, 0.14, 1.4]}, "second": {"300 K": [0.0017, 0.017, 0.16, 1.4], "600 K": [0.00085, 0.0085, 0.084, 0.79], "900 K": [0.00057, 0.0057, 0.057, 0.55]}, "third": {"300 K": [0.00081, 0.0081, 0.082, 0.84], "600 K": [0.0007, 0.007, 0.07, 0.69], "900 K": [0.00055, 0.0055, 0.055, 0.53]}}, "fermi_level_below_the_valence_band_top_eV": {"300 K": [-0.19, -0.13, -0.07, -0.01], "600 K": [-0.43, -0.31, -0.19, -0.07], "900 K": [-0.69, -0.51, -0.33, -0.15]}, "conductivity_mass_in_electron_masses": {"300 K": [12, 12, 12, 14], "600 K": [23, 23, 23, 24], "900 K": [33, 33, 33, 35]}, "seebeck_mass_in_electron_masses": {"300 K": [9.4, 9.4, 9.3, 8.8], "600 K": [7.6, 7.6, 7.6, 7.3], "900 K": [6.6, 6.6, 6.5, 6.4]}, "highest_power_factor_over_relaxation_time_1e10_W_per_m_K2_s": {"300 K": 7.5, "600 K": 7.3, "900 K": 6.5}, "doping_at_that_power_factor_per_cm3": {"300 K": 1e+21, "600 K": 1e+21, "900 K": 1e+21}, "seebeck_coefficient_at_that_power_factor_microvolt_per_K": {"300 K": 190, "600 K": 250, "900 K": 283}, "gap_of_these_bands_eV": 4.82}, "structure": {"cell": {"a": 10.932, "b": 6.382, "c": 8.458, "beta": 112.09}, "sites": [["Cs", "2a", 0, 0, 0], ["Cs", "4i", 0.1973, 0, 0.609], ["H", "2b", 0, 0.5, 0], ["Se", "4i", 0.4301, 0, 0.2358], ["O", "4i", 0.2893, 0, 0.2608], ["O", "4i", 0.3961, 0, 0.0214], ["O", "8j", 0.0165, 0.2875, 0.3112]], "relaxed_in": "r²SCAN", "starting_structure": "a calculated one from the Materials Project"}, "ground_state": {"method": "r²SCAN", "program": "dft", "energy_above_hull_meV_per_atom": 0, "magnetic_order": "none"}, "notes_on_the_results": {"notes": ["The holes are so heavy that they may hop rather than move in bands, which the calculation assumes.", "The bands have a gap of 4.82 eV, against a gap of 4.83 eV without spin–orbit coupling.", "Within 0.3 eV of their top, the valence bands have maxima at the zone-boundary point k = (0.5, 0.5, 0) (one valley), at Γ (one valley, 0.02 eV lower), at the zone-boundary point k = (1, 0, −0.5) (one valley, 0.08 eV lower), at the zone-boundary point k = (0, 0, 0.5) (one valley, 0.11 eV lower) and further off at other points. Here k is in the reciprocal axes of the conventional cell. Valleys with a barrier of under 15 meV between them count as one.", "The highest power factor is sought among the dopings of 10¹⁷ to 10²¹ per cm³ that give the coefficient the carriers' own sign, and leave the Fermi level within 0.5 eV of the gap. At 300, 600 and 900 K it is still rising at one of those limits."]}, "run_times": {"this_property": ["r²SCAN+SOC single point with band energies, 3 runs (14 atoms, 30 k-points): from 19 s (bands at 33 k-points) to 47 s (bands at 108 k-points) on 16 vCPUs (Intel Xeon), summing to 86 s.", "BoltzTraP2, band interpolation and Boltzmann transport (14 atoms, 13 bands, 147 irreducible k-points): 5 s on 4 vCPUs (AMD EPYC).", "BoltzTraP2, band interpolation and search for valleys (14 atoms, 13 bands, 147 irreducible k-points): 3 s on 4 vCPUs (AMD EPYC).", "Together these used 23 vCPU-minutes."]}}